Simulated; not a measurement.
{"formula": "Cu6Zn5", "space_group": "Immm", "property": "relaxed structure and formation energy", "method": {"name": "r²SCAN", "program": "dft", "known_error": "On alloys and other crystals with few anions or none in our tests, it missed measured formation enthalpies by 0.05 eV per atom and volumes by 1.5% on average. Its competing phases and elements may have used any of our builds. Put on one zero, their energies agreed within 0.13 meV per atom in nine of ten, but about one magnetic run in fifty ended in another state."}, "notes": ["The hull is built from a list of measured and predicted phases of these elements, in the same method. Most of those were relaxed by a learned potential and then loosely by DFT, which in a few left the potential's cell as it was.", "In our tests the cohesive energies of 22 transition metals missed by 0.4 eV per atom on average, and a compound carries its elements' errors in proportion.", "The states at the Fermi level are averaged over about 0.1 eV.", "A label such as Cu1 counts that element's sites, in the structure's order.", "The formation energy is relative to fcc Cu and hcp Zn.", "Our list of phases has no other structure of this formula, so none was compared."], "structure": {"cell": {"a": 4.065, "b": 6.353, "c": 10.888}, "sites": [["Cu", "4g", 0, 0.2972, 0], ["Cu", "8l", 0, 0.2006, 0.3601], ["Zn", "2b", 0, 0.5, 0.5], ["Zn", "4i", 0, 0, 0.1542], ["Zn", "4j", 0.5, 0, 0.3008]], "relaxed_in": "r²SCAN", "before_relaxation": {"source": "a calculated one from the Alexandria database", "space_group": "Immm", "cell": {"a": 4.125, "b": 5.885, "c": 12.2}, "sites": [["Cu", "4g", 0, 0.281, 0], ["Cu", "8l", 0, 0.2179, 0.3558], ["Zn", "2b", 0, 0.5, 0.5], ["Zn", "4i", 0, 0, 0.1653], ["Zn", "4j", 0.5, 0, 0.3134]]}}, "values": {"formation_energy_eV_per_atom": -0.019, "energy_above_hull_meV_per_atom": 85, "cohesive_energy_eV_per_atom": 2.81, "band_gap_eV": 0.0, "states_at_fermi_level_per_eV_per_atom": 0.24, "unenhanced_sommerfeld_coefficient_mJ_per_K2_per_mol_of_atoms": 0.56, "density_g_per_cm3": 8.36, "volume_Å3_per_atom": 12.78, "magnetic_order": "none", "dimensions_of_bonding": 3, "is_polar": false, "nearest_neighbours_Å": {"Cu–Zn": 2.44}, "neighbours": {"Cu1": "6 Zn (2 at 2.52, 2 at 2.53 and 2 at 2.77 Å) and 5 Cu (4 at 2.54 and 1 at 2.58 Å)", "Cu2": "7 Zn at 2.44 to 2.79 Å and 4 Cu (2 at 2.54, 1 at 2.55 and 1 at 3.05 Å)", "Zn1": "8 Cu (4 at 2.44 and 4 at 2.77 Å) and 4 Zn at 2.64 Å [distorted cuboctahedron]", "Zn2": "8 Cu (2 at 2.53, 2 at 2.58 and 4 at 2.79 Å) and 4 Zn (2 at 2.58 and 2 at 2.64 Å) [distorted cuboctahedron]", "Zn3": "8 Cu (4 at 2.48, 2 at 2.52 and 2 at 2.59 Å) and 2 Zn at 2.58 Å"}, "lowest_mixture_of_other_formulas": [{"formula": "Cu5Zn8", "space_group": "I-43m", "share_of_atoms": 0.56, "formation_energy_eV_per_atom": -0.126, "structure_is_from": "the Materials Project"}, {"formula": "Cu3Zn", "space_group": "Pm-3m", "share_of_atoms": 0.44, "formation_energy_eV_per_atom": -0.076, "structure_is_by_analogy": true}], "energy_above_that_mixture_meV_per_atom": 85}, "notes_on_the_results": {"notes": ["DFT reaches this structure both by itself and after a learned potential has taken the relaxation's first steps. No distortion of lower symmetry was looked for, except any that an order of spins or orbitals brings, so the crystal may be unstable against one.", "No lower state came from starting with parallel spins."]}, "run_times": {"relaxation_and_ground_state": ["The learned potential PET-MAD, first guess at the structure, which DFT may not use (11 atoms): 15 s on 4 vCPUs (Intel Xeon).", "r²SCAN single point, 6 runs (11 atoms): from 11 s (72 k-points, spin-polarised) to 27 s (648 k-points) on 4 vCPUs (AMD EPYC), summing to 1.7 min.", "r²SCAN relaxation, 3 runs (11 atoms): from 13 s (300 k-points, 7 steps) to 25 s (300 k-points, 12 steps) on 16 vCPUs, summing to 62 s.", "r²SCAN relaxation, 2 runs (11 atoms, 120 k-points): 8 s (2 steps) and 12 s (6 steps) on 4 vCPUs (AMD EPYC).", "r²SCAN single point with band energies (11 atoms, 320 k-points, bands at 249 k-points): 13 s on 16 vCPUs (AMD EPYC).", "Together these used 29 vCPU-minutes."]}}